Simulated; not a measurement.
{"formula": "Ca2Ta2O7", "space_group": "C2/m", "property": "refractive index and optical absorption", "method": {"name": "r²SCAN by independent particles, moved to HSE06's gap, without excitons, local fields, phonons or spin–orbit coupling", "program": "dft", "known_error": "In our tests on 54 crystals with direct gaps over 1.2 eV, it missed the refractive index measured below the gap by 3% on average, while Abbe numbers were about a quarter too high, and absorption near the edge was often only half the measured."}, "notes": ["The onsets share the error of HSE06's gap. In our tests on 35 oxides of early transition metals to which it gave over 4 eV, HSE06's gap was always wider than the measured one, mostly an edge of absorption, by 1.0 eV on average.", "Coordinates of k are in the reciprocal axes of the conventional cell.", "The remaining notes are on the crystal's structure and ground state.", "In a wide-gap oxide of Ti, V, Nb, Ta, Mo or W, the gap in r²SCAN is typically 0 to 15% below the measured edge of absorption, by our tests."], "caution": "Some of these results are doubtful; see the notes after them.", "structure": {"cell": {"a": 6.709, "b": 9.698, "c": 5.514, "beta": 100.68}, "sites": [["Ca", "4g", 0, 0.3122, 0], ["Ta", "4i", 0.255, 0, 0.3906], ["O", "2c", 0, 0, 0.5], ["O", "4i", 0.4345, 0, 0.707], ["O", "8j", 0.2265, 0.1588, 0.2055]], "relaxed_in": "r²SCAN", "starting_structure": "a calculated one from the Alexandria database"}, "values": {"refractive_index_at_long_wavelengths": 1.79, "electronic_permittivity": 3.22, "refractive_index_at_589_nm": 1.82, "refractive_index_at_589_nm_by_polarisation": {"at 28° from a": 1.8, "at 17° from c": 1.81, "along b": 1.84}, "birefringence_at_long_wavelengths": 0.038, "birefringence_at_589_nm": 0.04, "abbe_number": 43, "onset_of_direct_absorption_at_1_per_μm_eV": 6.44, "onset_above_band_gap_eV": 0.15, "onset_of_direct_absorption_at_10_per_μm_eV": 6.47, "direct_absorption_at_589_nm_per_μm": 0, "efficiency_of_an_ideal_solar_cell_0.5_μm_thick_by_direct_absorption_percent": 0.0}, "ground_state": {"method": "r²SCAN", "program": "dft", "energy_above_hull_meV_per_atom": 58, "magnetic_order": "none"}, "notes_on_the_results": {"notes": ["Every transition is moved up by 1.14 eV, which makes the least direct gap 6.44 eV, as in HSE06. The band gap in HSE06 is 6.28 eV, and without phonons nothing is absorbed between the two.", "The transition across r²SCAN's least direct gap, at the zone-boundary point k = (0.5, 0.5, −0.5), is allowed: its Kane energy 2|p|²/m is 1.03 eV, as a mean over polarisations.", "The polarisations' onsets lie close together: their spread, from where one reaches 1 per μm to where all do, is 0.05 eV.", "Up to 13 eV, the mean ε₂, smoothed, has peaks of 3.9 at 6.8 eV, 3.5 at 8.1 eV, 4.7 at 9.0 eV and 4.6 at 10.9 eV.", "Spin–orbit coupling, which is left out, narrows the least direct gap by 0.06 eV, and may move the onsets by as much.", "The remaining notes are on the crystal's structure and ground state.", "The crystal lies 58 meV per atom above another structure of this formula, one built by analogy with a form of Ca₂Nb₂O₇, in space group P2_1.", "Another structure of this formula, a measured one (COD 1001177) in space group Fd-3m, lies 42 meV per atom below the crystal."]}, "run_times": {"this_property": ["HSE06 single point with band energies (11 atoms, 30 k-points, bands at 8 k-points): 11 s on 16 vCPUs (AMD EPYC).", "r²SCAN single point with independent-particle optics, 2 runs (11 atoms, 96 k-points): 12 s (1 k-point for the optics, 43 empty bands) and 2.2 min (57 empty bands) on 4 vCPUs (AMD EPYC).", "Together these used 13 vCPU-minutes."]}}